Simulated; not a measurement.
{"subject": "Diffusion of Hf along the Σ5 (310)[001] symmetric tilt boundary of Ir (fcc)", "series": ["Solutes and the host's own atoms diffusing along the Σ5 (310)[001] symmetric tilt boundary of Ir (fcc), in which the moving element changes", "Diffusion of Hf along grain boundaries of Ir (fcc), in which the boundary changes", "Diffusion of Hf along the Σ5 (310)[001] symmetric tilt boundary of metals, in which the host changes"], "method": "Plane-wave PAW r²SCAN, at a cutoff of 570 eV, with no spin–orbit coupling, zero-point energy, tunnelling or entropy. The periodic cell has 176 sites and one defect, 9.8 Å from its images. Its size is fixed, as are the atoms at its second boundary, 13.8 Å away. The perfect crystal's cell has 108 sites, and meshes that are about as dense. A learned potential proposed the defect's forms and the hops between them, some of several atoms at once, within about 4.5 Å of the boundary. An optimiser of ours then relaxed on r²SCAN's forces the forms that might be lowest, and the forms and saddles of the lowest routes, aiming at 0.03 eV/Å, on 4 k-points and with a Gaussian smearing of 0.25 eV. Those runs had no spin. It passed by those of the host's hops that the potential, corrected by the case's DFT results, put about 0.3 eV or more under their route's top. Hops in which atoms pass from site to site in a ring round the cell were left out. Each relaxed hop was traced from end to end, in steps that move no atom by more than about 1 Å, so a short one may have no points but its ends and its top. No frequencies were calculated. Each energy is a single point on 23 k-points, with a search for lower electronic states, extrapolated from a smearing of 0.15 eV. There the program solves a few k-points and interpolates to the rest, and the search's trials take a coarser mesh. The other methods are such single points on r²SCAN's deciding structures, on 23 k-points, scaled to their own volume of Ir: PBEsol (330 eV, lengths × 0.9959) and RPBE (330 eV, lengths × 1.011). Lengths, charges and moments are r²SCAN's. A route is a chain of hops that carries Hf on without end, at least partly along the named direction, and its migration barrier is its highest point over that defect's lowest form. A guest and its vacancy or extra atom travel together, within about half the cell's width, so routes on which they part are left out. Each activation energy counts from the lowest state in its own cell, so where the boundary binds the mover it can have a higher one than the crystal and still carry more. An activation energy adds the cost of forming that defect from the lowest state of Hf in the same cell, with the host's atoms taken from or given to the perfect crystal.", "known_errors": "In random cases without a gap, a second search, twice as hard and on another potential, changed the easiest direction's value by 0.03 eV on average (2% of the mean value), and by over 0.1 eV in 4 of 32, and the other direction's by 0.02 eV on average (1% of the mean value), and by over 0.1 eV in 3 of 32. In tests, mostly of metals' grain boundaries, a new search in a cell of about twice the area changed the easiest direction's value by 0.15 eV on average (8% of the mean value), and by over 0.1 eV in 7 of 12, and the other direction's by 0.13 eV on average (6% of the mean value), and by over 0.1 eV in 3 of 11. One ordered boundary or interface at 0 K isn't a real one, which is more disordered and has many routes.", "lab_check": "This sort missed its lab check, of activation energies in metals. Differences between guests in one metal were off by 0.41 eV, or 148% of their measured size. Differences between metals' self-diffusion were off by 0.50 eV, or 54% of their measured size. Most guests' measurements are of the triple product, which includes segregation, and were compared with the route's top over the guest in the perfect crystal. The median of three of our higher-energy boundaries stood for a polycrystal. Each was taken in its easiest direction, though a real polycrystal needs the harder ones too.", "clean_boundary": {"method": "r²SCAN", "crystal": "fcc", "sigma": 5, "disorientation_deg": 36.87, "energy_J_m2": 1.66, "excess_volume_A": 0.41, "work_of_separation_J_m2": 5.01, "roomiest_hole_radius_A": 2.13, "roomiest_hole_radius_in_the_bulk_A": 1.92, "repeat_in_coincidence_cells": 1, "found_by": "A search of 1,660 trials on interatomic potentials, ranked by the learned PET-MAD, varied the grains' slide, the boundary's number of atoms and its repeat, at the crystal's composition. r²SCAN relaxed the lowest candidates, and this is the lowest of those that ended soundly, or the simplest that ties with it."}, "doubts": ["Some of these results are doubtful; see the notes after them."], "in_the_perfect_crystal": [{"defect": "Hf on a site", "searched": {"PET-MAD": {"starts": 5, "forms": 1}, "r²SCAN": {"forms": 1}}, "forms": [{"form": "A", "Hf": {"neighbours_A": {"Ir": [2.74, 2.74, 2.74, 2.74, 2.74, 2.74, 2.74, 2.74, 2.74, 2.74, 2.74, 2.74]}, "next_atom_beyond_those_A": 3.84, "Voronoi_volume_A3": 14.6, "from_the_nearest_Ir_site_A": 0.0, "Bader_charge_e": 1.85}, "over_the_lowest_form_eV": {"r²SCAN": 0.0}}], "lowest_form_over_the_lowest_state_of_Hf_here_eV": {"r²SCAN": 0.0, "PBEsol": 0.0, "RPBE": 0.0}}, {"defect": "Hf in place of Ir, with one Ir vacancy", "searched": {"PET-MAD": {"starts": 20, "forms": 7, "paths": 13}, "r²SCAN": {"forms": 5, "paths": 2, "further_tops_looked_at": 1}}, "forms": [{"form": "A", "Hf": {"neighbours_A": {"Ir": [2.73, 2.73, 2.73, 2.73, 2.74, 2.75, 2.76, 2.76, 2.76, 2.76, 2.76, 2.81]}, "next_atom_beyond_those_A": 3.8, "Voronoi_volume_A3": 14.7, "from_the_nearest_Ir_site_A": 0.05, "Bader_charge_e": 1.87}, "emptiest_Ir_site_before_it_was_emptied": {"neighbours_A": {"Ir": [2.72, 2.72, 2.72, 2.72, 2.72, 2.72, 2.72, 2.72, 2.72, 2.72, 2.72, 2.72]}, "next_atom_beyond_those_A": 3.84, "Voronoi_volume_A3": 14.2}, "nearest_atom_to_that_site_now_A": 2.62, "Hf_to_that_A": 5.39, "over_the_lowest_form_eV": {"r²SCAN": 0.0}}, {"form": "B", "Hf": {"neighbours_A": {"Ir": [2.69, 2.69, 2.69, 2.69, 2.73, 2.74, 2.8, 2.8, 2.8, 2.8, 2.85]}, "next_atom_beyond_those_A": 3.69, "Voronoi_volume_A3": 16.1, "from_the_nearest_Ir_site_A": 0.15, "Bader_charge_e": 1.88}, "emptiest_Ir_site_before_it_was_emptied": {"neighbours_A": {"Ir": [2.72, 2.72, 2.72, 2.72, 2.72, 2.72, 2.72, 2.72, 2.72, 2.72, 2.72, 2.72]}, "next_atom_beyond_those_A": 3.84, "Voronoi_volume_A3": 14.2}, "nearest_atom_to_that_site_now_A": 2.57, "Hf_to_that_A": 2.57, "over_the_lowest_form_eV": {"r²SCAN": 0.14}}, {"form": "C", "Hf": {"neighbours_A": {"Ir": [2.74, 2.74, 2.74, 2.74, 2.74, 2.74, 2.74, 2.74, 2.75, 2.75, 2.76, 2.76]}, "next_atom_beyond_those_A": 3.83, "Voronoi_volume_A3": 14.6, "from_the_nearest_Ir_site_A": 0.01, "Bader_charge_e": 1.85}, "emptiest_Ir_site_before_it_was_emptied": {"neighbours_A": {"Ir": [2.72, 2.72, 2.72, 2.72, 2.72, 2.72, 2.72, 2.72, 2.72, 2.72, 2.72, 2.72]}, "next_atom_beyond_those_A": 3.84, "Voronoi_volume_A3": 14.2}, "nearest_atom_to_that_site_now_A": 2.67, "Hf_to_that_A": 4.7, "over_the_lowest_form_eV": {"r²SCAN": 0.26}}], "lowest_form_over_the_lowest_state_of_Hf_here_eV": {"r²SCAN": 1.5, "PBEsol": 1.75, "RPBE": 1.42}, "main_hops": [{"hop": 1, "between_forms": ["B", "B"], "atoms_that_move_A": [["Hf", 2.42]], "Hf_at_the_top": {"neighbours_A": {"Ir": [2.52, 2.52, 2.52, 2.53, 2.98, 2.98, 2.98, 2.99]}, "next_atom_beyond_those_A": 3.57, "Voronoi_volume_A3": 18.3, "Bader_charge_e": 1.9}, "top_over_its_two_ends_eV": {"r²SCAN": [1.69, 1.69]}, "top_over_the_lowest_form_eV": {"r²SCAN": 1.83}}, {"hop": 2, "between_forms": ["B", "C"], "atoms_that_move_A": [["Ir", 2.63]], "Ir_at_the_top": {"neighbours_A": {"Ir": [2.48, 2.49, 2.49, 2.51, 2.84, 2.93, 2.93, 2.99]}, "next_atom_beyond_those_A": 3.46, "Voronoi_volume_A3": 17.8, "Bader_charge_e": 0.04}, "top_over_its_two_ends_eV": {"r²SCAN": [2.55, 2.42]}, "top_over_the_lowest_form_eV": {"r²SCAN": 2.68}}], "lowest_route_in_any_direction": {"hops_in_a_repeat": 7, "repeat_A": 2.72, "highest_hop": 2, "migration_barrier_eV": {"r²SCAN": 2.68, "PBEsol": 2.78, "RPBE": 2.49}}}, {"defect": "Hf as an interstitial, or on a site beside an interstitial Ir atom", "not_calculated": "The learned potential put this defect's forms, and any routes that it found, over 1 eV above another's."}], "at_the_boundary": [{"defect": "Hf on a site", "searched": {"PET-MAD": {"starts": 23, "forms": 7}, "r²SCAN": {"forms": 1}}, "forms": [{"form": "A", "Hf": {"height_A": 0.67, "neighbours_A": {"Ir": [2.75, 2.75, 2.79, 2.79, 2.87, 2.96, 2.96, 2.98, 2.99, 3.06, 3.14, 3.24, 3.24, 3.28]}, "next_atom_beyond_those_A": 3.76, "Voronoi_volume_A3": 17.8, "from_the_nearest_Ir_site_A": 0.47, "Bader_charge_e": 1.95}, "over_the_lowest_form_eV": {"r²SCAN": 0.0}}], "lowest_form_over_the_lowest_state_of_Hf_here_eV": {"r²SCAN": 0.0, "PBEsol": 0.0, "RPBE": 0.0}}, {"defect": "Hf in place of Ir, with one Ir vacancy", "searched": {"PET-MAD": {"starts": 169, "forms": 212, "paths": 983}, "r²SCAN": {"forms": 14, "paths": 8, "further_tops_looked_at": 14}}, "forms": [{"form": "A", "Hf": {"height_A": 0.64, "neighbours_A": {"Ir": [2.74, 2.74, 2.8, 2.8, 2.85, 2.96, 2.97, 3.02, 3.04, 3.11, 3.18, 3.18, 3.2, 3.21]}, "next_atom_beyond_those_A": 3.79, "Voronoi_volume_A3": 17.9, "from_the_nearest_Ir_site_A": 0.52, "Bader_charge_e": 1.95}, "emptiest_Ir_site_before_it_was_emptied": {"height_A": 4.19, "neighbours_A": {"Ir": [2.68, 2.7, 2.7, 2.7, 2.7, 2.7, 2.71, 2.72, 2.72, 2.73, 2.75, 2.75]}, "next_atom_beyond_those_A": 3.76, "Voronoi_volume_A3": 14.1}, "nearest_atom_to_that_site_now_A": 2.58, "Hf_to_that_A": 5.21, "over_the_lowest_form_eV": {"r²SCAN": 0.0}}, {"form": "B", "Hf": {"height_A": 0.63, "neighbours_A": {"Ir": [2.73, 2.76, 2.82, 2.87, 2.9, 2.96, 2.97, 2.99, 3.01, 3.08, 3.14, 3.17, 3.18, 3.21]}, "next_atom_beyond_those_A": 3.85, "Voronoi_volume_A3": 18.0, "from_the_nearest_Ir_site_A": 0.52, "Bader_charge_e": 1.96}, "emptiest_Ir_site_before_it_was_emptied": {"height_A": 2.91, "neighbours_A": {"Ir": [2.66, 2.67, 2.7, 2.7, 2.72, 2.72, 2.73, 2.73, 2.73, 2.73, 2.74, 2.74]}, "next_atom_beyond_those_A": 3.81, "Voronoi_volume_A3": 14.2}, "nearest_atom_to_that_site_now_A": 2.41, "Hf_to_that_A": 4.82, "over_the_lowest_form_eV": {"r²SCAN": 0.12}}, {"form": "C", "Hf": {"height_A": 0.74, "neighbours_A": {"Ir": [2.74, 2.75, 2.8, 2.81, 2.87, 2.9, 2.94, 2.97, 3.01, 3.06, 3.25, 3.34, 3.37]}, "next_atom_beyond_those_A": 3.67, "Voronoi_volume_A3": 18.5, "from_the_nearest_Ir_site_A": 0.38, "Bader_charge_e": 1.94}, "emptiest_Ir_site_before_it_was_emptied": {"height_A": 1.81, "neighbours_A": {"Ir": [2.5, 2.64, 2.65, 2.65, 2.67, 2.68, 2.71, 2.71, 2.74, 2.74]}, "next_atom_beyond_those_A": 3.69, "Voronoi_volume_A3": 14.9}, "nearest_atom_to_that_site_now_A": 2.33, "Hf_to_that_A": 2.89, "over_the_lowest_form_eV": {"r²SCAN": 0.43}}, {"form": "D", "Hf": {"height_A": 0.62, "neighbours_A": {"Ir": [2.74, 2.75, 2.77, 2.87, 2.88, 3.0, 3.01, 3.04, 3.06, 3.12, 3.16, 3.24, 3.25]}, "next_atom_beyond_those_A": 3.7, "Voronoi_volume_A3": 19.0, "from_the_nearest_Ir_site_A": 0.59, "Bader_charge_e": 1.95}, "emptiest_Ir_site_before_it_was_emptied": {"height_A": 0.59, "neighbours_A": {"Ir": [2.5, 2.63, 2.63, 2.64, 2.66, 2.77, 2.77, 2.78, 2.78]}, "next_atom_beyond_those_A": 3.26, "Voronoi_volume_A3": 15.4}, "nearest_atom_to_that_site_now_A": 2.36, "Hf_to_that_A": 2.4, "over_the_lowest_form_eV": {"r²SCAN": 0.64}}, {"form": "E", "Hf": {"height_A": 1.51, "neighbours_A": {"Ir": [2.55, 2.64, 2.77, 2.77, 2.81, 2.81, 2.82, 2.83, 2.85, 2.89]}, "next_atom_beyond_those_A": 3.34, "Voronoi_volume_A3": 16.4, "from_the_nearest_Ir_site_A": 0.31, "Bader_charge_e": 1.88}, "emptiest_Ir_site_before_it_was_emptied": {"height_A": 1.81, "neighbours_A": {"Ir": [2.5, 2.64, 2.65, 2.65, 2.67, 2.68, 2.71, 2.71, 2.74, 2.74]}, "next_atom_beyond_those_A": 3.69, "Voronoi_volume_A3": 14.9}, "nearest_atom_to_that_site_now_A": 2.21, "Hf_to_that_A": 4.55, "over_the_lowest_form_eV": {"r²SCAN": 1.11}}, {"form": "F", "Hf": {"height_A": 1.64, "neighbours_A": {"Ir": [2.51, 2.68, 2.71, 2.72, 2.78, 2.8, 2.81, 2.82, 2.85]}, "next_atom_beyond_those_A": 3.38, "Voronoi_volume_A3": 17.8, "from_the_nearest_Ir_site_A": 0.21, "Bader_charge_e": 1.86}, "emptiest_Ir_site_before_it_was_emptied": {"height_A": 1.09, "neighbours_A": {"Ir": [2.72, 2.72, 2.72, 2.74, 2.74, 2.74, 2.77, 2.77, 2.78, 2.78]}, "next_atom_beyond_those_A": 3.46, "Voronoi_volume_A3": 16.6}, "nearest_atom_to_that_site_now_A": 2.61, "Hf_to_that_A": 2.61, "over_the_lowest_form_eV": {"r²SCAN": 1.46}}, {"form": "G", "Hf": {"height_A": 1.67, "neighbours_A": {"Ir": [2.51, 2.69, 2.7, 2.73, 2.74, 2.79, 2.8, 2.8, 3.14, 3.14]}, "next_atom_beyond_those_A": 3.57, "Voronoi_volume_A3": 17.4, "from_the_nearest_Ir_site_A": 0.15, "Bader_charge_e": 1.88}, "emptiest_Ir_site_before_it_was_emptied": {"height_A": 0.59, "neighbours_A": {"Ir": [2.5, 2.63, 2.63, 2.64, 2.66, 2.77, 2.77, 2.78, 2.78]}, "next_atom_beyond_those_A": 3.26, "Voronoi_volume_A3": 15.4}, "nearest_atom_to_that_site_now_A": 1.96, "Hf_to_that_A": 3.85, "host_atoms_well_off_their_sites": 2, "over_the_lowest_form_eV": {"r²SCAN": 1.94}}, {"form": "H", "Hf": {"height_A": 1.66, "neighbours_A": {"Ir": [2.5, 2.69, 2.7, 2.72, 2.74, 2.78, 2.8, 2.84, 2.85]}, "next_atom_beyond_those_A": 3.15, "Voronoi_volume_A3": 16.7, "from_the_nearest_Ir_site_A": 0.21, "Bader_charge_e": 1.87}, "emptiest_Ir_site_before_it_was_emptied": {"height_A": 0.59, "neighbours_A": {"Ir": [2.5, 2.63, 2.63, 2.64, 2.66, 2.77, 2.77, 2.78, 2.78]}, "next_atom_beyond_those_A": 3.26, "Voronoi_volume_A3": 15.4}, "nearest_atom_to_that_site_now_A": 1.98, "Hf_to_that_A": 3.9, "host_atoms_well_off_their_sites": 1, "over_the_lowest_form_eV": {"r²SCAN": 1.97}}, {"form": "I", "Hf": {"height_A": 0.54, "neighbours_A": {"Ir": [2.52, 2.67, 2.7, 2.76, 2.81, 2.82, 2.82, 3.03, 3.08, 3.22]}, "next_atom_beyond_those_A": 3.43, "Voronoi_volume_A3": 17.4, "from_the_nearest_Ir_site_A": 0.23, "Bader_charge_e": 1.86}, "emptiest_Ir_site_before_it_was_emptied": {"height_A": 0.59, "neighbours_A": {"Ir": [2.5, 2.63, 2.63, 2.64, 2.66, 2.77, 2.77, 2.78, 2.78]}, "next_atom_beyond_those_A": 3.26, "Voronoi_volume_A3": 15.4}, "nearest_atom_to_that_site_now_A": 1.85, "Hf_to_that_A": 4.81, "host_atoms_well_off_their_sites": 2, "over_the_lowest_form_eV": {"r²SCAN": 2.33}}], "main_hops": [{"hop": 1, "between_forms": ["C", "F"], "atoms_that_move_A": [["Hf", 2.75]], "Hf_at_the_top": {"height_A": 1.37, "neighbours_A": {"Ir": [2.43, 2.55, 2.67, 2.76, 2.86, 2.93, 3.01]}, "next_atom_beyond_those_A": 3.21, "Voronoi_volume_A3": 19.4, "Bader_charge_e": 1.87}, "top_over_its_two_ends_eV": {"r²SCAN": [1.58, 0.55]}, "top_over_the_lowest_form_eV": {"r²SCAN": 2.01}}, {"hop": 2, "between_forms": ["G", "F"], "atoms_that_move_A": [["Ir", 1.93], ["Ir", 1.01]], "Ir_at_the_top": {"height_A": 0.54, "neighbours_A": {"Ir": [2.5, 2.55, 2.6, 2.67, 2.73, 2.89, 3.0]}, "next_atom_beyond_those_A": 3.2, "Voronoi_volume_A3": 19.1, "Bader_charge_e": -0.05}, "top_over_its_two_ends_eV": {"r²SCAN": [0.46, 0.94]}, "top_over_the_lowest_form_eV": {"r²SCAN": 2.4}}, {"hop": 3, "between_forms": ["I", "D"], "atoms_that_move_A": [["Hf", 2.17], ["Ir", 1.93], ["Ir", 1.07]], "Hf_at_the_top": {"height_A": 0.57, "neighbours_A": {"Ir": [2.58, 2.6, 2.64, 2.65, 2.75, 2.8, 3.03, 3.03]}, "next_atom_beyond_those_A": 3.28, "Voronoi_volume_A3": 17.9, "Bader_charge_e": 1.88}, "top_over_its_two_ends_eV": {"r²SCAN": [0.07, 1.77]}, "top_over_the_lowest_form_eV": {"r²SCAN": 2.4}}, {"hop": 4, "between_forms": ["one that isn't listed", "one that isn't listed"], "atoms_that_move_A": [["Ir", 2.55], ["Ir", 2.38]], "Ir_at_the_top": {"height_A": 1.77, "neighbours_A": {"Ir": [2.49, 2.53, 2.6, 2.66, 2.73, 2.87, 3.1], "Hf": [2.58]}, "next_atom_beyond_those_A": 3.17, "Voronoi_volume_A3": 16.2, "Bader_charge_e": -0.27}, "top_over_the_lowest_form_eV": {"r²SCAN": 2.56}}, {"hop": 5, "between_forms": ["H", "E"], "atoms_that_move_A": [["Ir", 2.08], ["Ir", 1.0]], "Ir_at_the_top": {"height_A": 0.77, "neighbours_A": {"Ir": [2.5, 2.54, 2.54]}, "next_atom_beyond_those_A": 2.92, "Voronoi_volume_A3": 19.1, "Bader_charge_e": 0.03}, "top_over_its_two_ends_eV": {"r²SCAN": [0.61, 1.46]}, "top_over_the_lowest_form_eV": {"r²SCAN": 2.58}}], "lowest_route_along_[001]": {"hops_in_a_repeat": 8, "repeat_A": {"[001]": 3.85, "[1-30]": 0.0}, "highest_hop": 2, "migration_barrier_eV": {"r²SCAN": 2.4, "PBEsol": 2.44, "RPBE": 2.2}}, "lowest_route_along_[1-30]": {"hops_in_a_repeat": 22, "repeat_A": {"[001]": 0.0, "[1-30]": 6.08}, "highest_hop": 5, "migration_barrier_eV": {"r²SCAN": 2.58, "PBEsol": 2.53, "RPBE": 2.36}}}, {"defect": "Hf as an interstitial, or on a site beside an interstitial Ir atom", "searched": {"PET-MAD": {"starts": 130, "forms": 103, "paths": 2122}, "r²SCAN": {"forms": 26, "paths": 19, "further_tops_looked_at": 19}}, "forms": [{"form": "A", "Hf": {"height_A": 2.54, "neighbours_A": {"Ir": [2.78, 2.79, 2.79, 2.82, 2.82, 2.84, 2.84, 2.99, 3.0, 3.0, 3.08, 3.21, 3.21]}, "next_atom_beyond_those_A": 3.7, "Voronoi_volume_A3": 17.5, "from_the_nearest_Ir_site_A": 0.44, "Bader_charge_e": 1.96}, "Ir_atom_farthest_off_a_site": {"height_A": 1.16, "neighbours_A": {"Ir": [2.48, 2.53, 2.58, 2.61, 2.63, 2.75, 2.76, 2.78], "Hf": [2.82]}, "next_atom_beyond_those_A": 3.11, "Voronoi_volume_A3": 15.1, "from_the_nearest_Ir_site_A": 1.54}, "Hf_to_that_A": 2.82, "host_atoms_well_off_their_sites": 4, "over_the_lowest_form_eV": {"r²SCAN": 0.0}}, {"form": "B", "Hf": {"height_A": 0.49, "neighbours_A": {"Ir": [2.78, 2.78, 2.79, 2.81, 2.81, 2.83, 2.83, 2.98, 3.0, 3.01, 3.09, 3.22, 3.22]}, "next_atom_beyond_those_A": 3.7, "Voronoi_volume_A3": 17.5, "from_the_nearest_Ir_site_A": 0.73, "Bader_charge_e": 1.96}, "Ir_atom_farthest_off_a_site": {"height_A": 1.17, "neighbours_A": {"Ir": [2.53, 2.6, 2.61, 2.62, 2.65, 2.68, 2.68, 2.68, 2.72, 2.83]}, "next_atom_beyond_those_A": 3.64, "Voronoi_volume_A3": 14.7, "from_the_nearest_Ir_site_A": 1.74}, "Hf_to_that_A": 4.5, "host_atoms_well_off_their_sites": 8, "over_the_lowest_form_eV": {"r²SCAN": 0.07}}, {"form": "C", "Hf": {"height_A": 0.77, "neighbours_A": {"Ir": [2.8, 2.8, 2.81, 2.81, 2.86, 2.86, 2.86, 2.92, 2.95, 2.96, 3.03, 3.14]}, "next_atom_beyond_those_A": 3.47, "Voronoi_volume_A3": 17.5, "from_the_nearest_Ir_site_A": 0.33, "Bader_charge_e": 1.95}, "Ir_atom_farthest_off_a_site": {"height_A": 0.26, "neighbours_A": {"Ir": [2.36, 2.54, 2.54, 2.56, 2.58, 2.58, 2.59, 2.76, 2.77, 3.0]}, "next_atom_beyond_those_A": 3.51, "Voronoi_volume_A3": 13.6, "from_the_nearest_Ir_site_A": 1.62}, "Hf_to_that_A": 3.88, "host_atoms_well_off_their_sites": 2, "over_the_lowest_form_eV": {"r²SCAN": 0.44}}, {"form": "D", "Hf": {"height_A": 1.27, "neighbours_A": {"Ir": [2.55, 2.58, 2.63, 2.64, 2.7, 2.73, 2.92, 2.92, 2.93, 3.15]}, "next_atom_beyond_those_A": 3.52, "Voronoi_volume_A3": 16.4, "from_the_nearest_Ir_site_A": 1.5, "Bader_charge_e": 1.84}, "Ir_atom_farthest_off_a_site": {"height_A": 1.14, "neighbours_A": {"Ir": [2.48, 2.56, 2.58, 2.58, 2.64, 2.74, 2.83, 3.07, 3.13], "Hf": [2.73]}, "next_atom_beyond_those_A": 3.45, "Voronoi_volume_A3": 15.5, "from_the_nearest_Ir_site_A": 1.54}, "Hf_to_that_A": 2.73, "host_atoms_well_off_their_sites": 3, "over_the_lowest_form_eV": {"r²SCAN": 1.41}}, {"form": "E", "Hf": {"height_A": 0.4, "neighbours_A": {"Ir": [2.63, 2.63, 2.63, 2.74, 2.85, 2.85, 2.95, 3.04, 3.04, 3.14, 3.17, 3.17]}, "next_atom_beyond_those_A": 3.45, "Voronoi_volume_A3": 17.2, "from_the_nearest_Ir_site_A": 0.89, "Bader_charge_e": 1.91}, "Ir_atom_farthest_off_a_site": {"height_A": 0.62, "neighbours_A": {"Ir": [2.34, 2.47, 2.47, 2.49, 2.65, 2.65, 2.84, 2.85], "Hf": [2.63]}, "next_atom_beyond_those_A": 3.07, "Voronoi_volume_A3": 13.6, "from_the_nearest_Ir_site_A": 1.97}, "Hf_to_that_A": 2.63, "host_atoms_well_off_their_sites": 2, "over_the_lowest_form_eV": {"r²SCAN": 1.45}}, {"form": "F", "Hf": {"height_A": 1.58, "neighbours_A": {"Ir": [2.54, 2.57, 2.58, 2.63, 2.67, 2.67, 2.85, 2.89, 2.92]}, "next_atom_beyond_those_A": 3.2, "Voronoi_volume_A3": 15.5, "from_the_nearest_Ir_site_A": 0.53, "Bader_charge_e": 1.83}, "Ir_atom_farthest_off_a_site": {"height_A": 0.26, "neighbours_A": {"Ir": [2.39, 2.55, 2.55, 2.56, 2.59, 2.59, 2.59, 2.72, 2.8, 3.02]}, "next_atom_beyond_those_A": 3.51, "Voronoi_volume_A3": 13.8, "from_the_nearest_Ir_site_A": 1.59}, "Hf_to_that_A": 4.14, "host_atoms_well_off_their_sites": 2, "over_the_lowest_form_eV": {"r²SCAN": 1.74}}, {"form": "G", "Hf": {"height_A": 1.15, "neighbours_A": {"Ir": [2.5, 2.51, 2.54, 2.6, 2.7, 2.75, 2.75, 2.79]}, "next_atom_beyond_those_A": 3.17, "Voronoi_volume_A3": 15.4, "from_the_nearest_Ir_site_A": 1.37, "Bader_charge_e": 1.78}, "Ir_atom_farthest_off_a_site": {"height_A": 0.18, "neighbours_A": {"Hf": [2.54], "Ir": [2.55, 2.55, 2.61, 2.61, 2.61, 2.62, 2.8, 2.8, 2.94]}, "next_atom_beyond_those_A": 3.57, "Voronoi_volume_A3": 14.6, "from_the_nearest_Ir_site_A": 1.5}, "Hf_to_that_A": 2.54, "host_atoms_well_off_their_sites": 1, "over_the_lowest_form_eV": {"r²SCAN": 2.01}}], "main_hops": [{"hop": 1, "between_forms": ["F", "D"], "atoms_that_move_A": [["Ir", 1.35], ["Hf", 1.15]], "Hf_at_the_top": {"height_A": 1.39, "neighbours_A": {"Ir": [2.53, 2.54, 2.62, 2.64, 2.67, 2.73, 2.85, 2.94, 2.95]}, "next_atom_beyond_those_A": 3.18, "Voronoi_volume_A3": 15.9, "Bader_charge_e": 1.83}, "top_over_its_two_ends_eV": {"r²SCAN": [0.25, 0.58]}, "top_over_the_lowest_form_eV": {"r²SCAN": 1.98}}, {"hop": 2, "between_forms": ["one that isn't listed", "F"], "atoms_that_move_A": [["Ir", 1.22], ["Ir", 0.89]], "Ir_at_the_top": {"height_A": 0.51, "neighbours_A": {"Ir": [2.57, 2.59, 2.6, 2.71, 2.85, 2.87, 2.95, 2.98, 3.01, 3.08, 3.11, 3.13]}, "next_atom_beyond_those_A": 3.27, "Voronoi_volume_A3": 16.4, "Bader_charge_e": 0.01}, "top_over_the_lowest_form_eV": {"r²SCAN": 2.04}}, {"hop": 3, "between_forms": ["G", "D"], "atoms_that_move_A": [["Ir", 1.28], ["Ir", 1.12]], "Ir_at_the_top": {"height_A": 0.77, "neighbours_A": {"Ir": [2.51, 2.64, 2.66, 2.66, 2.71, 2.78, 2.82, 2.89, 2.96]}, "next_atom_beyond_those_A": 3.27, "Voronoi_volume_A3": 16.2, "Bader_charge_e": 0.04}, "top_over_its_two_ends_eV": {"r²SCAN": [0.06, 0.67]}, "top_over_the_lowest_form_eV": {"r²SCAN": 2.07}}, {"hop": 4, "between_forms": ["C", "E"], "atoms_that_move_A": [["Hf", 2.81], ["Ir", 2.08], ["Ir", 1.92], ["Ir", 1.62]], "Hf_at_the_top": {"height_A": 0.42, "neighbours_A": {"Ir": [2.48, 2.58, 2.58, 2.59, 2.59, 2.61, 2.74, 2.99, 3.07, 3.08, 3.16]}, "next_atom_beyond_those_A": 3.85, "Voronoi_volume_A3": 15.1, "Bader_charge_e": 1.76}, "top_over_its_two_ends_eV": {"r²SCAN": [1.82, 0.81]}, "top_over_the_lowest_form_eV": {"r²SCAN": 2.26}}], "lowest_route_along_[001]": {"hops_in_a_repeat": 8, "repeat_A": {"[001]": 3.84, "[1-30]": 0.0}, "highest_hop": 3, "migration_barrier_eV": {"r²SCAN": 2.07, "PBEsol": 2.09, "RPBE": 1.95}}, "lowest_route_along_[1-30]": {"hops_in_a_repeat": 12, "repeat_A": {"[001]": 0.0, "[1-30]": 6.08}, "highest_hop": 4, "migration_barrier_eV": {"r²SCAN": 2.26, "PBEsol": 2.34, "RPBE": 2.16}}}], "result": {"in the perfect crystal": {"carried_in_r²SCAN_by": "Hf in place of Ir, with one Ir vacancy", "activation_energy_eV": {"r²SCAN": 4.18, "PBEsol": 4.53, "RPBE": 3.91}}, "along [001]": {"carried_in_r²SCAN_by": "Hf as an interstitial, or on a site beside an interstitial Ir atom", "activation_energy_eV": {"r²SCAN": 3.37, "PBEsol": 3.47, "RPBE": 3.15}}, "along [1-30]": {"carried_in_r²SCAN_by": "Hf as an interstitial, or on a site beside an interstitial Ir atom", "activation_energy_eV": {"r²SCAN": 3.55, "PBEsol": 3.72, "RPBE": 3.36}}, "segregation_energy_eV_negative_if_bound": {"r²SCAN": -1.04, "PBEsol": -1.15, "RPBE": -1.04}, "easiest_top_over_the_lowest_state_in_the_perfect_crystal_eV": {"r²SCAN": 2.33, "PBEsol": 2.32, "RPBE": 2.11}, "easiest_direction_less_the_perfect_crystal_eV": {"r²SCAN": -0.81, "PBEsol": -1.05, "RPBE": -0.76}, "agreement": "The methods agree on the sign. In r²SCAN, PBEsol and RPBE the activation energy is lower along the boundary. They span 0.29 eV, or 28% of the largest.", "with_the_segregation_energy_counted": {"about": "That difference plus the segregation energy is the change in the activation energy of the flux of Hf, while it's dilute and in equilibrium with the perfect crystal. A strongly bound one soon fills its sites, and then gains less.", "easiest_direction_less_the_perfect_crystal_eV": {"r²SCAN": -1.85, "PBEsol": -2.2, "RPBE": -1.8}, "agreement": "The methods agree on the sign. In r²SCAN, PBEsol and RPBE that flux has a lower activation energy along the boundary. They span 0.40 eV, or 18% of the largest."}, "log10_rates": {"about": "The common logarithm of (kT/h) exp(−E/kT), per second, with that activation energy as E. The prefactor is assumed, and entropies and correlation are left out, so it may be off by a few powers of ten.", "at_100_C": {"easiest direction": {"r²SCAN": -32.6, "PBEsol": -34.0, "RPBE": -29.7, "spread": 4.3}, "perfect crystal": {"r²SCAN": -43.6, "PBEsol": -48.3, "RPBE": -39.9, "spread": 8.4}}, "at_400_C": {"easiest direction": {"r²SCAN": -12.1, "PBEsol": -12.8, "RPBE": -10.4, "spread": 2.4}, "perfect crystal": {"r²SCAN": -18.1, "PBEsol": -20.8, "RPBE": -16.1, "spread": 4.7}}}}, "structures": {"of": "Hf as an interstitial, or on a site beside an interstitial Ir atom, at the boundary, relaxed in r²SCAN", "cell_A": [[7.69, 6.0794, 0.0], [-7.69, 6.0794, 0.0], [0.0, 0.0, 27.5599]], "boundary_at_z_A": 13.78, "symbols": "Ir Ir Ir Ir Ir Ir Ir Ir Ir Ir Ir Ir Ir Ir Ir Ir Ir Ir Ir Ir Ir Ir Ir Ir Ir Ir Ir Ir Ir Ir Ir Ir Ir Ir Ir Ir Ir Ir Ir Ir Ir Ir Ir Ir Ir Ir Ir Ir Ir Ir Ir Ir Ir Ir Ir Ir Ir Ir Ir Ir Ir Ir Ir Ir Ir Ir Ir Ir Ir Ir Ir Ir Ir Ir Ir Ir Ir Ir Ir Ir Ir Ir Ir Ir Ir Ir Ir Ir Ir Ir Ir Ir Ir Ir Ir Ir Ir Ir Ir Ir Ir Ir Ir Ir Ir Ir Ir Ir Ir Ir Ir Ir Ir Ir Ir Ir Ir Ir Ir Ir Ir Ir Ir Ir Ir Ir Ir Ir Ir Ir Ir Ir Ir Ir Ir Ir Ir Ir Ir Ir Ir Ir Ir Ir Ir Ir Ir Ir Ir Ir Ir Ir Ir Ir Ir Ir Ir Ir Ir Ir Ir Ir Ir Ir Ir Ir Ir Ir Ir Ir Ir Ir Ir Ir Ir Ir Hf", "lowest_form_A": [[-0.96, 8.61, 0.59], [-2.88, 6.67, 1.09], [-0.96, 10.94, 1.81], [-0.96, 7.9, 25.75], [-2.88, 9.71, 26.47], [-0.96, 11.64, 26.97], [2.88, 2.53, 0.59], [0.96, 0.59, 1.09], [2.88, 4.87, 1.81], [2.88, 1.83, 25.75], [0.96, 3.63, 26.47], [2.88, 5.57, 26.97], [2.88, 8.61, 0.59], [0.96, 6.67, 1.09], [2.88, 10.94, 1.81], [2.88, 7.9, 25.75], [0.96, 9.71, 26.47], [2.88, 11.64, 26.97], [6.73, 8.61, 0.59], [4.81, 6.67, 1.09], [6.73, 10.94, 1.81], [6.73, 7.9, 25.75], [4.81, 9.71, 26.47], [6.73, 11.64, 26.97], [-2.88, 9.1, 2.3], [-0.96, 7.3, 2.9], [-2.89, 11.53, 3.52], [-0.96, 9.72, 4.17], [-2.88, 7.9, 4.73], [-0.97, 12.16, 5.33], [-2.89, 10.33, 5.95], [-0.95, 8.49, 6.59], [-2.88, 6.69, 7.13], [-0.97, 10.93, 7.75], [-2.89, 9.11, 8.37], [-0.93, 7.3, 9.05], [-2.93, 11.56, 9.53], [-1.0, 9.76, 10.13], [-2.84, 7.85, 10.83], [-0.97, 6.04, 11.45], [-2.94, 10.27, 11.92], [-0.96, 7.87, 13.81], [-3.01, 6.46, 13.18], [-2.94, 9.66, 14.38], [-0.96, 11.58, 14.91], [-2.91, 7.29, 15.58], [-1.03, 9.13, 16.19], [-2.88, 10.93, 16.75], [-0.97, 6.69, 17.37], [-2.91, 8.5, 18.01], [-0.97, 10.32, 18.6], [-2.9, 6.07, 19.18], [-0.97, 7.89, 19.79], [-2.89, 9.73, 20.41], [-0.96, 11.54, 21.0], [-2.88, 7.29, 21.61], [-0.96, 9.11, 22.22], [-2.88, 10.94, 22.82], [-0.96, 6.67, 23.38], [-2.88, 8.49, 24.03], [-0.96, 10.34, 24.66], [-2.88, 12.14, 25.26], [0.96, 3.02, 2.3], [2.88, 1.22, 2.9], [0.96, 5.45, 3.52], [2.88, 3.64, 4.16], [0.96, 1.82, 4.74], [2.88, 6.07, 5.34], [0.96, 4.26, 5.95], [2.89, 2.43, 6.55], [0.96, 0.63, 7.16], [2.87, 4.86, 7.77], [0.96, 3.03, 8.36], [2.9, 1.21, 8.94], [0.96, 5.5, 9.61], [2.89, 3.62, 10.17], [0.96, 1.74, 10.79], [2.9, 0.07, 11.3], [0.96, 4.13, 11.87], [2.89, 2.4, 12.64], [0.96, 0.35, 13.12], [0.96, 3.53, 14.35], [2.89, 5.43, 14.94], [0.96, 1.2, 15.57], [2.87, 3.02, 16.13], [0.96, 4.82, 16.73], [2.87, 0.61, 17.36], [0.96, 2.42, 17.98], [2.88, 4.24, 18.56], [0.96, -0.0, 19.21], [2.88, 1.81, 19.8], [0.96, 3.65, 20.4], [2.88, 5.45, 20.98], [0.96, 1.22, 21.62], [2.88, 3.03, 22.22], [0.96, 4.86, 22.82], [2.88, 0.59, 23.4], [0.96, 2.41, 24.04], [2.88, 4.26, 24.66], [0.96, 6.06, 25.25], [0.96, 9.1, 2.31], [2.88, 7.3, 2.9], [0.96, 11.53, 3.54], [2.88, 9.72, 4.17], [0.96, 7.9, 4.74], [2.89, 12.16, 5.33], [0.96, 10.34, 5.95], [2.87, 8.49, 6.59], [0.96, 6.7, 7.17], [2.89, 10.93, 7.75], [0.96, 9.11, 8.43], [2.84, 7.3, 9.05], [0.96, 11.52, 9.52], [2.34, 10.14, 12.62], [2.92, 9.76, 10.13], [2.89, 6.05, 11.45], [-0.42, 10.15, 12.62], [2.87, 7.87, 13.81], [0.96, 6.2, 13.27], [0.96, 9.64, 14.61], [2.87, 11.58, 14.91], [0.96, 7.26, 15.62], [2.94, 9.13, 16.19], [0.96, 10.95, 16.81], [2.89, 6.69, 17.37], [0.96, 8.51, 18.02], [2.88, 10.32, 18.6], [0.96, 6.07, 19.16], [2.89, 7.89, 19.79], [0.96, 9.73, 20.42], [2.88, 11.54, 21.0], [0.96, 7.29, 21.6], [2.88, 9.11, 22.22], [0.96, 10.94, 22.83], [2.88, 6.67, 23.38], [0.96, 8.48, 24.03], [2.88, 10.34, 24.66], [0.96, 12.14, 25.26], [4.81, 9.1, 2.3], [6.73, 7.3, 2.9], [4.81, 11.53, 3.52], [6.73, 9.72, 4.16], [4.8, 7.9, 4.73], [6.73, 12.15, 5.34], [4.81, 10.33, 5.95], [6.72, 8.51, 6.55], [4.8, 6.69, 7.13], [6.74, 10.94, 7.77], [4.81, 9.11, 8.37], [6.7, 7.29, 8.94], [4.85, 11.56, 9.53], [6.72, 9.7, 10.17], [4.76, 7.85, 10.83], [6.71, 6.15, 11.3], [4.85, 10.26, 11.92], [6.72, 8.48, 12.64], [4.93, 6.46, 13.18], [4.85, 9.66, 14.38], [6.71, 11.51, 14.94], [4.82, 7.29, 15.58], [6.73, 9.1, 16.13], [4.79, 10.93, 16.75], [6.73, 6.68, 17.36], [4.83, 8.5, 18.01], [6.73, 10.32, 18.56], [4.82, 6.07, 19.18], [6.73, 7.89, 19.8], [4.8, 9.73, 20.41], [6.73, 11.53, 20.98], [4.8, 7.29, 21.61], [6.73, 9.11, 22.22], [4.8, 10.94, 22.82], [6.72, 6.67, 23.4], [4.8, 8.49, 24.03], [6.73, 10.34, 24.66], [4.81, 12.14, 25.26], [0.96, 8.11, 11.24]], "top_of_the_easiest_route_A": [[-0.96, 8.61, 0.59], [-2.88, 6.67, 1.09], [-0.96, 10.94, 1.81], [-0.96, 7.9, 25.75], [-2.88, 9.71, 26.47], [-0.96, 11.64, 26.97], [2.88, 2.53, 0.59], [0.96, 0.59, 1.09], [2.88, 4.87, 1.81], [2.88, 1.83, 25.75], [0.96, 3.63, 26.47], [2.88, 5.57, 26.97], [2.88, 8.61, 0.59], [0.96, 6.67, 1.09], [2.88, 10.94, 1.81], [2.88, 7.9, 25.75], [0.96, 9.71, 26.47], [2.88, 11.64, 26.97], [6.73, 8.61, 0.59], [4.81, 6.67, 1.09], [6.73, 10.94, 1.81], [6.73, 7.9, 25.75], [4.81, 9.71, 26.47], [6.73, 11.64, 26.97], [-2.88, 9.09, 2.3], [-0.96, 7.3, 2.9], [-2.88, 11.52, 3.52], [-0.96, 9.7, 4.16], [-2.88, 7.89, 4.74], [-0.96, 12.13, 5.34], [-2.88, 10.32, 5.95], [-0.95, 8.48, 6.55], [-2.88, 6.67, 7.15], [-0.95, 10.92, 7.76], [-2.86, 9.09, 8.37], [-0.95, 7.26, 8.96], [-2.86, 11.52, 9.55], [-0.95, 9.7, 10.16], [-2.87, 7.86, 10.81], [-0.98, 6.09, 11.38], [-2.85, 10.28, 11.94], [-0.92, 8.5, 12.64], [-2.96, 6.6, 13.17], [-2.8, 9.51, 14.36], [-0.98, 11.57, 14.9], [-3.19, 7.3, 15.61], [-0.99, 9.27, 16.23], [-2.95, 10.94, 16.69], [-1.0, 6.7, 17.5], [-2.9, 8.53, 18.01], [-0.99, 10.36, 18.61], [-2.92, 6.1, 19.19], [-0.97, 7.95, 19.83], [-2.91, 9.76, 20.41], [-0.97, 11.55, 21.02], [-2.9, 7.31, 21.61], [-0.97, 9.13, 22.23], [-2.89, 10.95, 22.83], [-0.97, 6.69, 23.38], [-2.89, 8.5, 24.04], [-0.96, 10.34, 24.66], [-2.88, 12.14, 25.26], [0.96, 3.01, 2.31], [2.89, 1.22, 2.9], [0.96, 5.44, 3.53], [2.88, 3.62, 4.17], [0.96, 1.81, 4.74], [2.89, 6.06, 5.33], [0.97, 4.23, 5.96], [2.89, 2.39, 6.58], [0.97, 0.6, 7.15], [2.89, 4.83, 7.77], [0.97, 3.01, 8.4], [2.89, 1.18, 8.99], [0.97, 5.45, 9.55], [2.91, 3.62, 10.2], [0.97, 1.75, 10.82], [2.87, -0.03, 11.4], [0.98, 4.18, 11.93], [2.89, 2.4, 12.61], [0.97, 0.45, 13.2], [1.07, 3.34, 14.34], [2.95, 5.21, 14.55], [0.93, 1.16, 15.64], [2.85, 3.1, 16.16], [0.92, 4.97, 16.6], [2.82, 0.62, 17.43], [0.93, 2.49, 17.96], [2.86, 4.28, 18.57], [0.92, 0.03, 19.2], [2.85, 1.84, 19.79], [0.95, 3.68, 20.4], [2.87, 5.47, 20.98], [0.95, 1.23, 21.61], [2.87, 3.05, 22.22], [0.95, 4.87, 22.82], [2.88, 0.61, 23.4], [0.96, 2.42, 24.04], [2.88, 4.27, 24.66], [0.96, 6.06, 25.25], [0.96, 9.09, 2.3], [2.89, 7.3, 2.9], [0.96, 11.52, 3.52], [2.89, 9.7, 4.17], [0.96, 7.89, 4.73], [2.89, 12.14, 5.34], [0.97, 10.32, 5.94], [2.89, 8.47, 6.57], [0.97, 6.67, 7.14], [2.89, 10.9, 7.77], [0.96, 9.09, 8.36], [2.9, 7.26, 8.98], [0.97, 11.51, 9.56], [2.88, 9.7, 10.21], [0.97, 7.87, 10.78], [2.96, 6.03, 11.37], [0.96, 10.28, 11.95], [2.88, 8.47, 12.7], [1.05, 6.54, 13.0], [0.94, 9.62, 14.41], [2.85, 11.55, 14.9], [1.74, 7.29, 15.3], [2.9, 9.27, 16.22], [0.93, 10.92, 16.77], [2.93, 6.71, 17.45], [0.95, 8.49, 17.95], [2.88, 10.35, 18.6], [0.95, 6.1, 19.14], [2.89, 7.91, 19.79], [0.96, 9.76, 20.39], [2.88, 11.56, 21.0], [0.96, 7.31, 21.6], [2.88, 9.12, 22.21], [0.96, 10.95, 22.82], [2.88, 6.69, 23.39], [0.96, 8.49, 24.03], [2.88, 10.34, 24.66], [0.96, 12.14, 25.26], [4.81, 9.09, 2.31], [6.73, 7.3, 2.9], [4.81, 11.52, 3.53], [6.73, 9.7, 4.17], [4.81, 7.89, 4.74], [6.74, 12.13, 5.34], [4.81, 10.31, 5.96], [6.74, 8.47, 6.58], [4.81, 6.67, 7.15], [6.73, 10.91, 7.77], [4.81, 9.09, 8.4], [6.74, 7.26, 8.99], [4.81, 11.52, 9.56], [6.73, 9.7, 10.19], [4.81, 7.86, 10.84], [6.75, 6.02, 11.42], [4.78, 10.31, 11.96], [6.75, 8.36, 12.64], [4.86, 6.55, 13.16], [4.66, 9.53, 14.37], [6.74, 10.81, 13.63], [4.79, 7.27, 15.6], [6.72, 9.15, 16.08], [4.85, 10.98, 16.7], [6.7, 6.71, 17.35], [4.82, 8.55, 17.98], [6.73, 10.36, 18.51], [4.82, 6.1, 19.19], [6.72, 7.92, 19.78], [4.8, 9.76, 20.4], [6.72, 11.55, 20.97], [4.8, 7.31, 21.61], [6.73, 9.13, 22.22], [4.8, 10.95, 22.82], [6.72, 6.69, 23.4], [4.8, 8.5, 24.03], [6.73, 10.35, 24.65], [4.81, 12.14, 25.26], [-0.76, 6.96, 14.93]]}, "notes_on_the_results": {"doubts": ["For Hf as an interstitial, or on a site beside an interstitial Ir atom, at the boundary: in this narrow cell it can travel through its periodic image, by a closed row of displaced atoms or by leaving a part of itself behind, which is no lone defect's route. Such forms, and the hops whose proposed paths do so, were set aside. ", "For Hf as an interstitial, or on a site beside an interstitial Ir atom, at the boundary: its highest hop along [1-30] moves 4 atoms at once, by 8.4 Å in all, in a cell only 9.8 Å wide, so its barrier may depend on that width."]}, "run_times": ["search for forms and paths on the learned potential PET-MAD, 28 runs (107 to 177 atoms): 2 to 3,578 s each on 8 vCPUs (AMD EPYC, Intel Xeon).", "search for forms and paths on the learned potential PET-MAD, 3 runs (175 to 177 atoms): 3,069 to 8,332 s each on 16 vCPUs (AMD EPYC, Intel Xeon).", "force constants on the learned potential PET-MAD, from which DFT's optimiser starts, 26 runs (175 to 177 atoms): 49 to 300 s each on 8 vCPUs (AMD EPYC, Intel Xeon).", "r²SCAN relaxations of forms, paths and saddles in the DFT code, 32 runs (175 to 177 atoms): 18 to 276 s each on one H100.", "r²SCAN single point, with a search for lower electronic states, in the DFT code, 32 runs (107 to 177 atoms): 42 to 95 s each on one H100.", "PBEsol stresses of the perfect crystal, for its lattice, in the DFT code (1 atoms): 5 s on 16 vCPUs (AMD EPYC).", "PBEsol single point, with a search for lower electronic states, in the DFT code, 9 runs (175 to 177 atoms): 27 to 42 s each on one H100.", "RPBE stresses of the perfect crystal, for its lattice, in the DFT code (1 atoms): 5 s on 16 vCPUs (AMD EPYC).", "RPBE single point, with a search for lower electronic states, in the DFT code, 9 runs (175 to 177 atoms): 28 to 34 s each on one H100.", "r²SCAN single point, with a search for lower electronic states, in the DFT code, 2 runs (108 to 176 atoms): 49 to 62 s each on one H200.", "PBEsol single point, with a search for lower electronic states, in the DFT code (176 atoms): 26 s on one H200.", "RPBE single point, with a search for lower electronic states, in the DFT code (176 atoms): 26 s on one H200.", "r²SCAN relaxations of forms, paths and saddles in the DFT code, 7 runs (107 to 108 atoms): 373 to 925 s each on 8 vCPUs (AMD EPYC 9755).", "PBEsol single point, with a search for lower electronic states, in the DFT code, 4 runs (107 to 108 atoms): 214 to 253 s each on 8 vCPUs (AMD EPYC, AMD EPYC 9755).", "RPBE single point, with a search for lower electronic states, in the DFT code, 4 runs (107 to 108 atoms): 219 to 346 s each on 8 vCPUs (AMD EPYC, AMD EPYC 9755)."]}